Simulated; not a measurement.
{"formula": "AlSb", "space_group": "F-43m", "property": "a dopant's or impurity's charge states, levels and formation energy", "of": {"defect": "interstitial N"}, "series": ["Guests between the atoms in AlSb (F-43m)", "N between the atoms in different crystals"], "results": {"r²SCAN+rVV10": {"method": {"name": "r²SCAN+rVV10 supercell at one k-point, searched from several starting structures in PBEsol, corrected for its size, and set against HSE06's band edges, with the energies of the states that are stable or nearly so from a larger supercell of 128 atoms at four k-points", "program": "VASP 6.6.1 for the supercells and the alignment of the band edges, and our DFT code for the host's permittivities, gap in HSE06 and competing phases, with our own scripts for the search, the relaxations and the size correction", "known_error": "As it's run here, against 10 measured levels of interstitials (all in Si or Ge), this method was 0.08 eV off on average, or 7% of the gap (18% at worst), where guessing mid-gap is 27% off. Any that it didn't find in the gap (2) count as at its edge. That passed our mark. The tests of the method as it's run here weren't blind: the calculation, and our rules for which values count, were refined after results on those cases had been seen, though nothing was fitted to them. Formation energies were checked only for 8 interstitial 3d metals in Si, and were 0.43 eV (16%) from measured ones on average, and mostly too low.", "formation_energies": "They are VASP's, all raised by 0.15 eV, which is our DFT code's difference from it on single points at a charge of −1, each with its own elements. That is because VASP's PAW files here are lighter."}, "values": {"host_band_gap_in_HSE06_eV": 1.76, "stable_charges": [1, 0, -1, -3], "transition_levels": [{"charges": "+1/0", "above_valence_band_eV": 0.17, "below_conduction_band_eV": 1.59}, {"charges": "0/-1", "above_valence_band_eV": 0.83, "below_conduction_band_eV": 0.92}, {"charges": "-1/-3", "above_valence_band_eV": 1.12, "below_conduction_band_eV": 0.64}], "formation_energy_with_fermi_level_at_valence_band_top_eV": {"+1": 4.08, "0": 4.24, "-1": 5.08, "-3": 7.31}, "formation_energy_with_fermi_level_in_mid_gap_eV": 4.2, "growth_for_these_energies": {"favours_the_defect": "most", "chemical_potentials_from_elements_at_0_K_eV": {"N": -2.87}, "in_equilibrium_with": ["elemental Sb", "solid AlN from the Materials Project"]}, "unpaired_electrons": {"+1": 0, "0": 1, "-1": 0, "-3": 0}, "capture_of_a_carrier": {"check_of_the_relaxation_energy": {"method": "r²SCAN+rVV10 in VASP, on its own structures, corrected for each cell's size", "in_the_first_supercell_at_one_k_point_eV": 0.3}, "charge_before": 0, "captures": "electron", "zero_phonon_line_eV": 0.92, "relaxation_energy_eV": 0.3, "mean_phonon_energy_meV": 31, "huang_rhys_factor": null, "classical_barrier_to_nonradiative_capture_eV": 0.32, "emission_peak_if_radiative_eV": 0.62, "emission_width_at_300_K_eV": 0.31}}, "bader_charges": {"method": "Bader's partition of r²SCAN+rVV10's density in our DFT code, on VASP's structures and spins, in units of e. They are usually much smaller than formal charges.", "by_the_cell's_charge": {"+1": {"guest": -2.08, "nearest_neighbours": [{"element": "Al", "count": 2, "mean_charge": 2.03, "in_the_perfect_crystal": 1.84}, {"element": "Sb", "count": 1, "mean_charge": -0.15, "in_the_perfect_crystal": -1.84}]}, "0": {"guest": -2.09, "nearest_neighbours": [{"element": "Al", "count": 2, "mean_charge": 2.05, "in_the_perfect_crystal": 1.84}, {"element": "Sb", "count": 1, "mean_charge": -0.35, "in_the_perfect_crystal": -1.84}]}, "−1": {"guest": -2.07, "nearest_neighbours": [{"element": "Al", "count": 2, "mean_charge": 2.08, "in_the_perfect_crystal": 1.84}, {"element": "Sb", "count": 1, "mean_charge": -0.81, "in_the_perfect_crystal": -1.84}]}, "−3": {"guest": -2.5, "nearest_neighbours": [{"element": "Al", "count": 4, "mean_charge": 2.0, "in_the_perfect_crystal": 1.84}]}}}, "second_code": {"method": "Our DFT code repeated the stable states in r²SCAN+rVV10 as single points on VASP's structures and spins, with its own PAW files and its own energies of the elements. It then searched each for a lower electronic state, with the spin free and the atoms held. The structures, the band edges, any change in a larger supercell and any hydrogen-like estimate are taken from the first calculation, so those aren't checked.", "levels_above_valence_band": {"(+1/0)": {"VASP_eV": 0.17, "dft_eV": 0.17, "difference_as_percent_of_the_gap": 0.1}, "(0/−1)": {"VASP_eV": 0.83, "dft_eV": 0.84, "difference_as_percent_of_the_gap": 0.3}, "(−1/−3)": {"VASP_eV": 1.12, "dft_eV": 1.12, "difference_as_percent_of_the_gap": 0.2}}, "formation_energy_from_the_elements_in_mid_gap": {"dft_eV": 1.33, "difference_as_percent": 12.4}, "search_by_charge": {"+1": "It found no state more than 0.05 eV lower.", "0": "It found no state more than 0.05 eV lower.", "−1": "It found no state more than 0.05 eV lower.", "−3": "It found no state more than 0.05 eV lower."}}, "g0w0": {"method": "Our DFT code ran G₀W₀ from r²SCAN, without spin–orbit coupling, on the host's own cell, with a k-mesh of 4×4×4, and on the defect's closed shells, with the supercell's 54 sites and one k-point. A closed shell's quasiparticle gives the level with the atoms held, and our own code corrects that for the cell's size, taking its charge as a point. VASP's energy of the relaxation that follows is added where an electron leaves, and subtracted where one arrives. A level that takes several electrons at once is the mean of its steps. These levels weren't converged in the cell's size or checked against measurements, and a d or f level can depend strongly on the functional from which G₀W₀ starts.", "host's_gap_eV": 1.95, "levels": {"(+1/0)": {"r²SCAN+rVV10's_level_as_percent_of_HSE06's_gap": 9, "G₀W₀'s_level_above_its_valence_band_eV": 0.2, "steps": [{"from_charge": 1, "to_charge": 0, "G₀W₀'s_level_with_the_atoms_held_eV": 0.44, "r²SCAN+rVV10's_relaxation_energy_eV": 0.12, "change_in_a_larger_supercell_eV": -0.12}]}, "(0/−1)": {"r²SCAN+rVV10's_level_as_percent_of_HSE06's_gap": 47, "G₀W₀'s_level_above_its_valence_band_eV": 0.81, "as_percent_of_its_gap": 42, "steps": [{"from_charge": -1, "to_charge": 0, "G₀W₀'s_level_with_the_atoms_held_eV": 0.44, "r²SCAN+rVV10's_relaxation_energy_eV": 0.24, "further_fall_to_the_orientation_as_found_eV": 0.15, "note": "That relaxation is to the final state as relaxed again from its copy nearest the initial structure. The further fall is probably an artefact of this supercell and its k-point. It enters the level as a relaxation does, since the larger supercell's change counts from the orientation as found.", "change_in_a_larger_supercell_eV": -0.02}]}}}}, "HSE06": {"method": {"name": "HSE06 supercell at one k-point, with the atoms relaxed from where r²SCAN+rVV10 left them after a search in PBEsol, and corrected for its size, with r²SCAN+rVV10's changes of energy in a larger supercell of 128 atoms at four k-points", "program": "Our DFT code, after the semilocal runs in VASP 6.6.1, with our own scripts for the search, the relaxations and the size correction", "known_error": "As it's run here, against 9 measured levels of interstitials (all in Si or Ge), this method was 0.13 eV off on average, or 12% of the gap (28% at worst), where guessing mid-gap is 26% off. Any that it didn't find in the gap (2) count as at its edge. That missed our pass mark, since it lacked over a fifth of the levels. It gave no value for 1 more. The tests of the method as it's run here weren't blind: the calculation, and our rules for which values count, were refined after results on those cases had been seen, though nothing was fitted to them."}, "values": {"host_band_gap_eV": 1.76, "stable_charges": [1, 0, -1, -3], "transition_levels": [{"charges": "+1/0", "above_valence_band_eV": 0.04, "below_conduction_band_eV": 1.72}, {"charges": "0/-1", "above_valence_band_eV": 0.74, "below_conduction_band_eV": 1.01}, {"charges": "-1/-3", "above_valence_band_eV": 1.06, "below_conduction_band_eV": 0.7}]}}, "DD-RSH-CAM": {"method": {"name": "DD-RSH-CAM supercell at one k-point, with the atoms relaxed from where r²SCAN+rVV10 left them after a search in PBEsol, and corrected for its size, with r²SCAN+rVV10's changes of energy in a larger supercell of 128 atoms at four k-points", "program": "Our DFT code, after the semilocal runs in VASP 6.6.1, with our own scripts for the search, the relaxations and the size correction", "known_error": "As it's run here, against 9 measured levels of interstitials (all in Si or Ge), this method was 0.23 eV off on average, or 20% of the gap (54% at worst), and mostly too high, where guessing mid-gap is 26% off. Any that it didn't find in the gap (2) count as at its edge. That missed our pass mark, since it lacked over a fifth of the levels. It gave no value for 1 more. The tests of the method as it's run here weren't blind: the calculation, and our rules for which values count, were refined after results on those cases had been seen, though nothing was fitted to them."}, "values": {"host_band_gap_eV": 1.79, "stable_charges": [1, 0, -1, -3], "transition_levels": [{"charges": "+1/0", "above_valence_band_eV": 0.11, "below_conduction_band_eV": 1.68}, {"charges": "0/-1", "above_valence_band_eV": 0.78, "below_conduction_band_eV": 1.01}, {"charges": "-1/-3", "above_valence_band_eV": 1.07, "below_conduction_band_eV": 0.72}]}}}, "formation_energy_from_the_elements_in_mid_gap": {"about": "The guest comes from its element at 0 K, and any atom that it replaces returns to its own, so no compound limits their chemical potentials. The Fermi level is in the middle of HSE06's gap, and each method has its own lowest charge there. The elements have r²SCAN's structures and magnetic orders in each method, but for weak moments and moves worth under 0.05 eV, and any change that r²SCAN found in a larger supercell is added in each. Unless it's noted otherwise, the r²SCAN and rev-vdW-DF2 values are VASP's, shifted by our DFT code's difference from it on single points in r²SCAN. The HSE06 value comes from the same code and supercells as its levels, with no dispersion forces. The rev-vdW-DF2 value comes from single points in VASP on r²SCAN's structures and spins, at each charge within 0.5 eV of the lowest in r²SCAN. HSE06's and rev-vdW-DF2's formation energies haven't been checked against measurements.", "r²SCAN+rVV10": {"program": "VASP, shifted towards our DFT code", "charge": -1, "energy_eV": 1.33}, "HSE06": {"program": "our DFT code", "charge": -1, "energy_eV": 1.66, "by_charge_with_fermi_level_at_valence_band_top_eV": {"+1": 1.75, "0": 1.79, "−1": 2.54, "−3": 4.65}}, "rev-vdW-DF2": {"program": "VASP, shifted towards our DFT code", "charge": -1, "energy_eV": 1.24}, "agreement": {"on_the_sign": "they agree", "spread_eV": 0.42, "spread_as_percent_of_the_mean_size": 30}}, "explaining_quantities": {"about": "These are for the first supercell, and the charges that came out stable, except those whose energy is only an estimate. Each functional relaxes from the last one's structure, and stops once it's predicted to gain under 8 meV more (16 in r²SCAN, after its first step), so distances may be a few hundredths of an Å off its own minimum, or still the last one's. One k-point can split bonds that should be equal, by as much as 6% for a soft centre in a narrow gap, and so a splitting of that size doesn't show a real distortion. A guest's move off its site may be false too. Orbitals are Kohn–Sham ones at the supercell's one k-point, which misses the band edges, and count from that functional's own valence-band top with no correction for the cell's charge, so they aren't transition levels. The nearest atoms needn't all be bonded.", "host_band_edges_on_r²SCAN+rVV10's_structure_with_the_mean_potentials_aligned": {"r²SCAN+rVV10": {"valence_band_top_eV": 0.0, "conduction_band_bottom_eV": 1.42}, "HSE06": {"conduction_band_bottom_eV": 1.49}}, "host_static_permittivity_in_r²SCAN_principal_values": [11.5, 11.5, 11.5], "r²SCAN+rVV10": {"moments_and_shares": "within VASP's atomic spheres", "by_charge": {"+1": {"no_atom_moved_in_this_functional": true, "nearest_atoms_Å": {"Al": [1.81, 1.82], "Sb": [2.04, 3.58]}, "largest_move_of_a_host_atom_Å": 0.87, "the_cell's_moment_μB": 0, "highest_filled_orbital": {"eV": -0.27, "percent_on_the_guest": 3}, "lowest_empty_orbital": {"eV": 0.27, "percent_on_the_guest": 4}}, "0": {"nearest_atoms_Å": {"Al": [1.8, 1.82], "Sb": [2.04, 3.58]}, "largest_move_of_a_host_atom_Å": 0.9, "the_cell's_moment_μB": 1, "moment_on_the_guest_μB": 0.03, "highest_filled_orbital": {"eV": 0.07, "percent_on_the_guest": 4}, "lowest_empty_orbital": {"eV": 0.67, "percent_on_the_guest": 6}}, "-1": {"nearest_atoms_Å": {"Al": [1.78, 1.83], "Sb": [2.1, 3.38]}, "largest_move_of_a_host_atom_Å": 0.81, "the_cell's_moment_μB": 0, "highest_filled_orbital": {"eV": 0.17, "percent_on_the_guest": 11}, "lowest_empty_orbital": {"eV": 1.8, "percent_on_the_guest": 2}}, "-3": {"nearest_atoms_Å": {"Al": [1.91, 1.91, 1.92, 1.92]}, "largest_move_of_a_host_atom_Å": 0.79, "the_cell's_moment_μB": 0, "highest_filled_orbital": {"eV": 0.3, "percent_on_the_guest": 0}, "lowest_empty_orbital": {"eV": 1.75, "percent_on_the_guest": 1}}}}, "HSE06": {"moments_and_shares": "Hirshfeld's and Voronoi's, in our DFT code", "by_charge": {"+1": {"nearest_atoms_Å": {"Al": [1.82, 1.82], "Sb": [2.02, 3.58]}, "largest_move_of_a_host_atom_Å": 0.85, "the_cell's_moment_μB": 0, "highest_filled_orbital": {"eV": -0.32, "percent_on_the_guest": 1}, "lowest_empty_orbital": {"eV": 0.56, "percent_on_the_guest": 3}}, "0": {"nearest_atoms_Å": {"Al": [1.8, 1.82], "Sb": [2.03, 3.59]}, "largest_move_of_a_host_atom_Å": 0.89, "the_cell's_moment_μB": 1, "moment_on_the_guest_μB": 0.04, "highest_filled_orbital": {"eV": 0.04, "percent_on_the_guest": 2}, "lowest_empty_orbital": {"eV": 0.99, "percent_on_the_guest": 4}}, "-1": {"nearest_atoms_Å": {"Al": [1.78, 1.83], "Sb": [2.09, 3.39]}, "largest_move_of_a_host_atom_Å": 0.8, "the_cell's_moment_μB": 0, "highest_filled_orbital": {"eV": 0.12, "percent_on_the_guest": 6}, "lowest_empty_orbital": {"eV": 2.14, "percent_on_the_guest": 1}}, "-3": {"nearest_atoms_Å": {"Al": [1.91, 1.91, 1.92, 1.92]}, "largest_move_of_a_host_atom_Å": 0.79, "the_cell's_moment_μB": 0, "highest_filled_orbital": {"percent_on_the_guest": 0}, "lowest_empty_orbital": {"eV": 2.09, "percent_on_the_guest": 0}}}}, "DD-RSH-CAM": {"moments_and_shares": "Hirshfeld's and Voronoi's, in our DFT code", "by_charge": {"+1": {"nearest_atoms_Å": {"Al": [1.81, 1.82], "Sb": [2.01, 3.58]}, "largest_move_of_a_host_atom_Å": 0.85, "the_cell's_moment_μB": 0, "highest_filled_orbital": {"eV": -0.31, "percent_on_the_guest": 1}, "lowest_empty_orbital": {"eV": 0.67, "percent_on_the_guest": 3}}, "0": {"nearest_atoms_Å": {"Al": [1.8, 1.82], "Sb": [2.03, 3.58]}, "largest_move_of_a_host_atom_Å": 0.89, "the_cell's_moment_μB": 1, "moment_on_the_guest_μB": 0.04, "highest_filled_orbital": {"eV": 0.05, "percent_on_the_guest": 2}, "lowest_empty_orbital": {"eV": 1.05, "percent_on_the_guest": 4}}, "-1": {"nearest_atoms_Å": {"Al": [1.77, 1.82], "Sb": [2.09, 3.39]}, "largest_move_of_a_host_atom_Å": 0.8, "the_cell's_moment_μB": 0, "highest_filled_orbital": {"eV": 0.11, "percent_on_the_guest": 5}, "lowest_empty_orbital": {"eV": 2.18, "percent_on_the_guest": 1}}, "-3": {"nearest_atoms_Å": {"Al": [1.9, 1.91, 1.91, 1.92]}, "largest_move_of_a_host_atom_Å": 0.8, "the_cell's_moment_μB": 0, "highest_filled_orbital": {"eV": 0.23, "percent_on_the_guest": 0}, "lowest_empty_orbital": {"eV": 2.12, "percent_on_the_guest": 0}}}}}, "structure": {"host": {"relaxed_in": "r²SCAN+rVV10", "relaxed_by": "our DFT code", "cell": {"a": 6.158}, "sites": [["Al", "4a", 0, 0, 0], ["Sb", "4c", 0.25, 0.25, 0.25]], "starting_structure": "a measured one from the Crystallography Open Database"}, "defect_in_r²SCAN+rVV10": {"supercell_vectors_Å": [[9.237, 0.0, -9.237], [0.0, 9.237, -9.237], [9.237, 9.237, 0.0]], "the_16_nearest_atoms_from_the_guest_by_charge_Å": {"+1": [["Al", 1.25, 0.51, -1.21], ["Al", -1.18, 0.69, 1.21], ["Sb", -0.27, -1.99, 0.32], ["Sb", -0.05, 1.89, -3.04], ["Sb", 3.09, 1.89, 0.1], ["Sb", -3.11, 1.96, -0.06], ["Sb", 0.1, 1.95, 3.15], ["Al", -1.77, -2.99, -1.63], ["Al", 1.68, -2.98, 1.82], ["Sb", -2.77, -1.17, 2.81], ["Al", -1.58, 3.53, -1.57], ["Al", 1.62, 3.52, 1.63], ["Sb", 2.97, -1.05, -2.93], ["Sb", -3.09, -1.21, -3.05], ["Sb", 3.11, -1.2, 3.14], ["Al", -1.53, 0.32, -4.58]], "0": [["Al", 1.24, 0.53, -1.19], ["Al", -1.19, 0.64, 1.22], ["Sb", -0.32, -1.99, 0.37], ["Sb", -0.06, 1.93, -3.01], ["Sb", 3.06, 1.92, 0.12], ["Sb", -3.1, 1.96, -0.03], ["Sb", 0.07, 1.95, 3.14], ["Al", -1.72, -2.99, -1.62], ["Al", 1.67, -2.98, 1.77], ["Al", -1.6, 3.55, -1.56], ["Sb", 2.91, -1.07, -2.86], ["Al", 1.6, 3.54, 1.65], ["Sb", -2.88, -1.07, 2.92], ["Sb", -3.08, -1.21, -3.01], ["Sb", 3.07, -1.2, 3.14], ["Al", -1.54, 0.34, -4.55]], "-1": [["Al", 1.07, 1.36, -0.39], ["Al", -1.38, -1.13, -0.41], ["Sb", -0.67, -0.25, 1.98], ["Sb", 2.83, 0.04, -1.85], ["Sb", -0.22, -3.02, -1.82], ["Sb", -0.33, 3.16, -1.75], ["Al", 1.31, -1.52, 3.12], ["Sb", -3.33, 0.11, -1.72], ["Al", 1.33, -1.53, -3.39], ["Al", -1.87, 1.78, 3.04], ["Sb", 2.59, 2.92, 1.27], ["Al", -1.87, 1.66, -3.33], ["Sb", 2.74, -2.93, 1.36], ["Al", 4.31, -1.44, -0.21], ["Sb", -3.28, -2.97, 1.09], ["Al", 1.26, -4.52, -0.19]], "-3": [["Al", -1.1, -1.1, 1.11], ["Al", 1.1, -1.11, -1.1], ["Al", -1.12, 1.11, -1.1], ["Al", 1.1, 1.11, 1.12], ["Sb", 3.24, -0.02, 0.01], ["Sb", -0.01, -0.02, -3.24], ["Sb", -0.01, -3.25, 0.0], ["Sb", -0.01, 3.25, 0.01], ["Sb", -3.26, -0.02, 0.01], ["Sb", -0.01, -0.02, 3.26], ["Sb", 2.9, 2.88, 2.93], ["Sb", -2.95, 2.89, -2.92], ["Al", 1.54, 1.52, -4.67], ["Al", 4.66, 1.52, -1.55], ["Al", 1.54, 4.67, -1.54], ["Sb", 2.95, -3.02, -2.96]]}}}, "notes": {"on all the methods": ["Charges from +1 to −3 were calculated, in a supercell of 54 atoms whose images lie 13.1 Å apart. There, at one mean-value k-point, away from Γ, VASP relaxed 93 defect structures with PBEsol, and then, with r²SCAN+rVV10, the best at each charge that the defect held. A relaxation stops, often at its first step in the second functional, once it is predicted to gain under 4 meV more in the first or 8 meV in the second (16 after its first step), and that gain is counted. One that runs out of steps may have up to 50 meV left. The size correction (after Kumagai and Oba) uses a static permittivity of 11.5. Of the structures in PBEsol, 60 began from random places, at charges of +1, 0, −1, −2 and −3, and 14 of these came to no usable end. Where PBEsol left other forms near the best there, the lowest few were relaxed in r²SCAN+rVV10 too. Last, six in PBEsol began from the best structure of a nearby charge. That stage, with its finds carried to nearby charges, lowered the first supercell's own state by 0.12 eV at +1 and 0.12 eV at 0. Since the first supercell's size can decide between close structures, one more of them, at a charge of −1, was relaxed in r²SCAN+rVV10 in a larger one too. No clearly lower state came of that.", "Only its likeliest places and some random ones were calculated, so a lower one may have been missed.", "A guest that takes a host atom's site, and leaves that atom between the others, can count as this defect too, but the search often misses such forms. The values aren't compared with those of the two as separate defects, which may cost less.", "Only the nearest neighbours are listed, so longer bonds may be left out.", "Every value leaves out spin–orbit coupling, which in r²SCAN+rVV10 narrows the host's gap by 0.21 eV (14%).", "The host was relaxed with its symmetry kept. On a coarser k-mesh that both codes took, VASP's gap with the supercell's PAW files differs from our DFT code's in HSE06 by +0.052 eV (+3.0%), and in DD-RSH-CAM by +0.204 eV (+11.4%). The conduction-band bottom is set by our DFT code's gap, so depths below it from VASP's cells would change by as much against VASP's own.", "DD-RSH-CAM's share of exact exchange comes from the electronic permittivity in r²SCAN, and wasn't made self-consistent. Fitted to the screening in the random-phase approximation on r²SCAN's bands, its inverse range is 1.14 Å⁻¹.", "The search can still miss a lower structure. In 91 settled defects of a random sample, twelve further random starting structures at each charge that they held lowered the least energy at some Fermi level by over 0.1 eV in 11, in r²SCAN's first supercell. The median of those falls was 0.4 eV (17% of the gap), and the largest 1.9 eV. Counting unstable charges too, 27 of 424 states fell by over 0.1 eV. This record's values include no such further random structures.", "At a charge of +1 and 0, the stage with random starts replaced the search's earlier state, for a gain of under 0.5 eV. That earlier state didn't go on to any larger supercell or hybrid, where it could be the lower. ", "To scale any error here, 0.1 eV is 5.7% of this crystal's gap in HSE06. The tests and other runs of ours that the methods' notes cite mostly used earlier builds of the programs."], "on r²SCAN+rVV10": ["Aligned by the mean electrostatic potential, HSE06's valence-band top lies 0.26 eV below r²SCAN+rVV10's, and its conduction-band bottom 0.07 eV above r²SCAN+rVV10's, whose gap is 1.42 eV with the supercell's settings. Unless it is said below, a deep level stays put while those edges move, so its depth changes by that edge's shift.", "With r²SCAN+rVV10, VASP also relaxed the states that are stable or nearly so in a larger supercell, of 128 atoms whose images lie 17.4 Å apart, and corrected them likewise. That changed their energies by +0.23 eV at +1, +0.12 eV at 0, +0.10 eV at −1, 0.00 eV at −2 and −0.18 eV at −3. In that cell they and the perfect crystal were last relaxed with four k-points in place of one, which by itself changed their energies by up to 0.16 eV, except that a state with a trapped or a widely spread carrier kept one, and takes that change from a state without it. One more state was run in that cell, but at a charge of −2, a carrier that was held in the first cell didn't stay localised there by our test, which can be too strict, so its energy is less sure. The results include those changes, while the structures and the relaxation that follows a capture are the first cell's. Any other charge takes the change of the nearest one that was repeated. Counting from the valence-band top, the first cell alone gave (+1/0) at 0.28 eV; (0/−1) at 0.85 eV; (−1/−3) at 1.25 eV. A still larger cell might move (+1/0) and (−1/−3) by up to as much again, either way.", "The level (−1/−3) takes more than one electron at once (negative U), and there the charge −2 lies 0.15 eV higher with its hole self-trapped (and its self-interaction taken out).", "At a charge of −3, it has 4 Al at 1.92 Å, and 4 Al atoms have moved 0.7 to 0.8 Å towards it. At a charge of −1, it has 2 Al at 1.78 to 1.83 Å and 1 Sb at 2.10 Å, and one Sb atom has moved 0.8 Å away from it. At a charge of 0, with one unpaired electron and 51% of the atoms' spin on one Sb, it has 2 Al at 1.81 Å and 1 Sb at 2.04 Å, and one Sb atom has moved 0.9 Å away from it. At a charge of +1, it has 2 Al at 1.82 Å and 1 Sb at 2.04 Å, and one Sb atom has moved 0.9 Å away from it.", "From its element at 0 K, whatever else that would form, it costs 2.87 eV less.", "At a charge of 0 the defect can capture an electron from the conduction-band bottom, which frees 0.92 eV. The atoms then move, by 5.2 amu^½ Å in mass-weighted distance, and give 0.30 eV to phonons, so the emission peaks at 0.62 eV. Of that relaxation, 0.04 eV is the correction for the cell's size, mostly for the ions' polarisation beyond it. The motion and its forces are only those within the cell. By the forces that set off that motion, the phonons' mean energy is 31 meV. That makes the band 0.23 eV wide at half its height in the cold, and 0.31 eV at 300 K. The two states' parabolas cross 0.32 eV up, which is the classical barrier to capture without light. Any error in HSE06's gap passes into these energies. Stiff modes rule the phonons' mean energy, and far softer ones the atoms' motion, so that Huang–Rhys factor can't be trusted. In our tests of an earlier version of this method in GaN, emission peaks were 0.15 to 0.9 eV too low, or 4 to 26% of its gap.", "With the Fermi level at the valence-band top, the formation energy is 6.34 eV at a charge of −2. By these runs that charge is never stable.", "N₂ is taken as no richer than at 1000 K and 1 bar, and all else is at 0 K.", "The level (+1/0) lies inside r²SCAN's own valence band, and would leave the gap if it moved with that edge to HSE06's.", "The chemical potentials rest on energies at 0 K in r²SCAN+rVV10, by our DFT code, of the elements, the host and any competing phases, each relaxed within its symmetry and searched for lower magnetic states in small cells. Those phases were picked from lists of known and predicted crystals by earlier calculations and learned potentials' estimates, so one may have been missed. Unmeasured cells that seem to be only the host with a little of the guest weren't counted."], "on HSE06": ["Our DFT code then relaxed the perfect cell and six of the defect's structures in HSE06, on the same lattice but without dispersion forces. The perfect cell's atoms hardly moved. The valence-band top is the perfect cell's highest level, moved by HSE06's step from its k-point to the true top, and the gap of 1.8 eV is HSE06's by our DFT code.", "At each structure's end our DFT code searched for a lower electronic state, with the net spin free. The atoms were held in that search, so it can miss a state that is lower only once they have moved. For the states that count it found none more than 0.03 eV lower.", "With r²SCAN+rVV10, VASP also relaxed the states that are stable or nearly so in a larger supercell, of 128 atoms whose images lie 17.4 Å apart, and corrected them likewise. That changed their energies by +0.23 eV at +1, +0.12 eV at 0, +0.10 eV at −1, 0.00 eV at −2 and −0.18 eV at −3. In that cell they and the perfect crystal were last relaxed with four k-points in place of one, which by itself changed their energies by up to 0.16 eV, except that a state with a trapped or a widely spread carrier kept one, and takes that change from a state without it. One more state was run in that cell, but at a charge of −2, a carrier that was held in the first cell didn't stay localised there by our test, which can be too strict, so its energy is less sure. HSE06 wasn't run in that cell, and its energies at those charges are given the same changes. A still larger cell might move a level by up to as much again, either way. Any other charge takes the change of the nearest one that was repeated.", "As the Fermi level rises through the gap, the defect's charge goes from +1 to 0, then −1, then −3. (+1/0) lies 0.04 eV above the valence-band top and 1.72 eV below the conduction-band bottom. (0/−1) lies 0.74 eV above the valence-band top and 1.01 eV below the conduction-band bottom. (−1/−3) lies 1.06 eV above the valence-band top and 0.70 eV below the conduction-band bottom. It takes more than one electron at once (negative U), and there the charge −2 lies 0.27 eV higher.", "Counting from the valence-band top, the study from r²SCAN+rVV10's energies, in the same gap, has (+1/0) at 0.17 eV; (0/−1) at 0.83 eV; (−1/−3) at 1.12 eV.", "At a charge of −3, it has 4 Al at 1.91 Å, and 4 Al atoms have moved 0.7 to 0.8 Å towards it. At a charge of −1, it has 2 Al at 1.78 to 1.83 Å and 1 Sb at 2.09 Å, and one Sb atom has moved 0.8 Å away from it. At a charge of 0, with one unpaired electron and 47% of the atoms' spin on one Sb, it has 2 Al at 1.81 Å and 1 Sb at 2.03 Å, and one Sb atom has moved 0.9 Å away from it. At a charge of +1, it has 2 Al at 1.82 Å and 1 Sb at 2.02 Å, and one Sb atom has moved 0.8 Å away from it.", "The defect's own relaxation in HSE06 gained 0.02 eV at +1, 0.01 eV at 0, 0.01 eV at −1, 0.06 eV at −2 and 0.01 eV at −3.", "The following capture's numbers are only for information, and aren't settled, since one of its two states isn't counted as stable. At a charge of −2 the defect can capture an electron from the conduction-band bottom, which frees 0.97 eV. The atoms then move, by 3.0 amu^½ Å in mass-weighted distance, and give 0.25 eV to phonons, so the emission peaks at 0.72 eV. Of that relaxation, 0.06 eV is the correction for the cell's size, mostly for the ions' polarisation beyond it. The motion and its forces are only those within the cell. By the forces that set off that motion, the phonons' mean energy is 25 meV, and so the Huang–Rhys factor is 10.0. That makes the band 0.18 eV wide at half its height in the cold, and 0.28 eV at 300 K. The two states' parabolas cross 0.53 eV up, which is the classical barrier to capture without light. Any error in HSE06's gap passes into these energies. This capture is at the level (−2/−3), 0.79 eV above the valence-band top and 0.97 eV below the conduction-band bottom. That isn't among the levels above, since the state at a charge of −2 misses being stable by 0.27 eV where it comes nearest. In that state, with one unpaired electron and 56% of the atoms' spin on two Sb, it has 4 Al at 1.89 to 1.94 Å, and 4 Al atoms have moved 0.7 to 0.8 Å towards it.", "The level (+1/0) lies so near the valence-band top that the charge +1 may not be stable.", "The search can miss holes that are trapped on separate anions, and the hybrid was given a further start for them only where its notes say so, on one choice of atoms. So a state with several holes may lie lower than any here, by some tenths of an eV or more, which would move or add levels on the valence band's side."], "on DD-RSH-CAM": ["Our DFT code then relaxed the perfect cell and six of the defect's structures in DD-RSH-CAM, on the same lattice but without dispersion forces. The perfect cell's atoms hardly moved. The valence-band top is the perfect cell's highest level, moved by DD-RSH-CAM's step from its k-point to the true top, and the gap of 1.8 eV is DD-RSH-CAM's by our DFT code. DD-RSH-CAM's share of exact exchange falls from 100% at short range to 10% at long range, which is the inverse of the crystal's electronic permittivity, and is half way between at 0.4 Å.", "At each structure's end our DFT code searched for a lower electronic state, with the net spin free. The atoms were held in that search, so it can miss a state that is lower only once they have moved. For the states that count it found none more than 0.03 eV lower.", "With r²SCAN+rVV10, VASP also relaxed the states that are stable or nearly so in a larger supercell, of 128 atoms whose images lie 17.4 Å apart, and corrected them likewise. That changed their energies by +0.23 eV at +1, +0.12 eV at 0, +0.10 eV at −1, 0.00 eV at −2 and −0.18 eV at −3. In that cell they and the perfect crystal were last relaxed with four k-points in place of one, which by itself changed their energies by up to 0.16 eV, except that a state with a trapped or a widely spread carrier kept one, and takes that change from a state without it. One more state was run in that cell, but at a charge of −2, a carrier that was held in the first cell didn't stay localised there by our test, which can be too strict, so its energy is less sure. DD-RSH-CAM wasn't run in that cell, and its energies at those charges are given the same changes. A still larger cell might move a level by up to as much again, either way. Any other charge takes the change of the nearest one that was repeated.", "As the Fermi level rises through the gap, the defect's charge goes from +1 to 0, then −1, then −3. (+1/0) lies 0.11 eV above the valence-band top and 1.68 eV below the conduction-band bottom. (0/−1) lies 0.78 eV above the valence-band top and 1.01 eV below the conduction-band bottom. (−1/−3) lies 1.07 eV above the valence-band top and 0.72 eV below the conduction-band bottom. It takes more than one electron at once (negative U), and there the charge −2 lies 0.22 eV higher.", "Counting from the valence-band top, the study from r²SCAN+rVV10's energies, in HSE06's gap of 1.8 eV, has (+1/0) at 0.17 eV; (0/−1) at 0.83 eV; (−1/−3) at 1.12 eV. That puts (+1/0) 1.59 eV, (0/−1) 0.92 eV and (−1/−3) 0.64 eV below HSE06's conduction-band bottom.", "At a charge of −3, it has 4 Al at 1.91 Å, and 4 Al atoms have moved 0.7 to 0.8 Å towards it. At a charge of −1, it has 2 Al at 1.77 to 1.82 Å and 1 Sb at 2.09 Å, and one Sb atom has moved 0.8 Å away from it. At a charge of 0, with one unpaired electron and 46% of the atoms' spin on one Sb, it has 2 Al at 1.81 Å and 1 Sb at 2.03 Å, and one Sb atom has moved 0.9 Å away from it. At a charge of +1, it has 2 Al at 1.81 Å and 1 Sb at 2.01 Å, and one Sb atom has moved 0.8 Å away from it.", "The defect's own relaxation in DD-RSH-CAM gained 0.03 eV at +1, 0.02 eV at 0, 0.02 eV at −1, 0.03 eV at −2 and 0.03 eV at −3.", "The following capture's numbers are only for information, and aren't settled, since one of its two states isn't counted as stable. At a charge of −2 the defect can capture an electron from the conduction-band bottom, which frees 0.94 eV. The atoms then move, by 2.7 amu^½ Å in mass-weighted distance, and give 0.22 eV to phonons, so the emission peaks at 0.73 eV. Of that relaxation, 0.06 eV is the correction for the cell's size, mostly for the ions' polarisation beyond it. The motion and its forces are only those within the cell. By the forces that set off that motion, the phonons' mean energy is 25 meV, and so the Huang–Rhys factor is 8.6. That makes the band 0.17 eV wide at half its height in the cold, and 0.26 eV at 300 K. The two states' parabolas cross 0.61 eV up, which is the classical barrier to capture without light. Any error in DD-RSH-CAM's gap passes into these energies. This capture is at the level (−2/−3), 0.85 eV above the valence-band top and 0.94 eV below the conduction-band bottom. That isn't among the levels above, since the state at a charge of −2 misses being stable by 0.22 eV where it comes nearest. In that state, with one unpaired electron and 53% of the atoms' spin on two Sb, it has 4 Al at 1.89 to 1.91 Å, and 4 Al atoms have moved 0.7 to 0.8 Å towards it.", "The level (+1/0) lies so near the valence-band top that the charge +1 may not be stable.", "The search can miss holes that are trapped on separate anions, and the hybrid was given a further start for them only where its notes say so, on one choice of atoms. So a state with several holes may lie lower than any here, by some tenths of an eV or more, which would move or add levels on the valence band's side."]}, "run_times": ["HSE06 single point, with a search for lower states, in our DFT code, 2 runs (54 to 55 atoms): 9 to 14 s each on one H200.", "HSE06 relaxation, with a search for lower states, in our DFT code, 7 runs (54 to 55 atoms): 13 to 22 s each on one H200.", "HSE06 band edges of the host in our DFT code (2 atoms): 29 s on 16 vCPUs (Intel Xeon).", "DD-RSH-CAM single point, with a search for lower states, in our DFT code, 2 runs (54 to 55 atoms): 11 to 17 s each on one H200.", "DD-RSH-CAM relaxation, with a search for lower states, in our DFT code, 7 runs (54 to 55 atoms): 11 to 32 s each on one H200.", "DD-RSH-CAM band edges of the host in our DFT code (2 atoms): 36 s on 16 vCPUs (Intel Xeon).", "HSE06 single point of a reference in our DFT code (2 atoms): 8 s on 8 vCPUs (AMD EPYC).", "r²SCAN+rVV10 single point, with a search for lower states, in our DFT code, 5 runs (54 to 55 atoms): 57 to 118 s each on 8 vCPUs (AMD EPYC, Intel Xeon).", "r²SCAN+rVV10 single point of a reference in our DFT code (2 atoms): 3 s on 8 vCPUs (AMD EPYC).", "G₀W₀ of the host in our DFT code (2 atoms): 8 s on 16 vCPUs (AMD EPYC).", "G₀W₀ of a doped supercell in our DFT code, 2 runs (55 atoms): 165 to 186 s each on 16 vCPUs (Intel Xeon)."]}